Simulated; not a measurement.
{"formula": "B8P4Br6", "space_group": "P-1", "property": "refractive index and optical absorption", "method": {"name": "r²SCAN+rVV10 by independent particles, moved to HSE06's gap, without excitons, local fields, phonons or spin–orbit coupling", "program": "dft", "known_error": "In our tests on three crystals of molecules or rare-gas atoms the refractive index was 6 to 9% too high, partly because their relaxed cells are denser than the measured ones."}, "notes": ["The onsets rest on HSE06's gap, which is too narrow in such crystals, and leave out excitons, which lower a real edge and so take back much of that error, or reverse it. In our two tests, that gap lay 0.3 and 0.4 eV above the measured edge of absorption.", "Coordinates of k are in the reciprocal axes of the conventional cell.", "The remaining notes are on the crystal's structure and ground state.", "In a crystal of molecules, the gap in r²SCAN+rVV10 was typically 35 to 45% narrower than by G₀W₀ in our tests."], "structure": {"cell": {"a": 7.101, "b": 7.141, "c": 8.511, "alpha": 96.83, "beta": 95.92, "gamma": 95.03}, "sites": [["B", "2i", 0.0379, 0.0583, 0.0887], ["B", "2i", 0.1528, 0.2421, 0.3594], ["B", "2i", 0.1676, 0.0147, 0.2634], ["B", "2i", 0.2415, 0.2021, 0.1757], ["P", "2i", 0.0023, 0.3277, 0.1711], ["P", "2i", 0.0972, 0.9208, 0.7144], ["Br", "2i", 0.2464, 0.3782, 0.5635], ["Br", "2i", 0.2879, 0.8006, 0.3242], ["Br", "2i", 0.471, 0.2819, 0.0922]], "relaxed_in": "r²SCAN+rVV10", "starting_structure": "a calculated one from the Open Quantum Materials Database"}, "values": {"refractive_index_at_long_wavelengths": 2.01, "electronic_permittivity": 4.06, "refractive_index_at_589_nm": 2.08, "refractive_index_at_589_nm_by_polarisation": {"at 36° from c": 2.04, "at 24° from a": 2.09, "at 36° from b": 2.11}, "birefringence_at_long_wavelengths": 0.061, "birefringence_at_589_nm": 0.068, "abbe_number": 21, "onset_of_direct_absorption_at_1_per_μm_eV": 4.42, "onset_above_band_gap_eV": 0.23, "onset_of_direct_absorption_at_10_per_μm_eV": 4.7, "direct_absorption_at_589_nm_per_μm": 0, "efficiency_of_an_ideal_solar_cell_0.5_μm_thick_by_direct_absorption_percent": 0.0}, "ground_state": {"method": "r²SCAN+rVV10", "program": "dft", "energy_above_hull_meV_per_atom": 294, "magnetic_order": "none"}, "notes_on_the_results": {"notes": ["Every transition is moved up by 0.73 eV, which makes the least direct gap 4.33 eV, as in HSE06. The band gap in HSE06 is 4.18 eV, and without phonons nothing is absorbed between the two.", "The transition across r²SCAN+rVV10's least direct gap, at the zone-boundary point k = (0.5, −0.5, 0.5), is weak: its Kane energy 2|p|²/m is 0.29 eV, as a mean over polarisations. The first transition at that point whose mean Kane energy is 1 eV or more lies 0.62 eV higher.", "Some polarisation reaches 1 per μm at 4.35 eV, and at 4.60 eV all of them do, a spread of 0.25 eV. The first polarisation lies at 32° from c and the last at 5° from a, 86° apart.", "Up to 11 eV, the mean ε₂, smoothed by 0.1 eV, has peaks of 5.0 at 5.5 eV and 6.2 at 8.2 eV."]}, "run_times": {"this_property": ["HSE06 single point with band energies (18 atoms, 18 k-points, bands at 9 k-points): 18 s on 16 vCPUs (AMD EPYC).", "r²SCAN+rVV10 single point with independent-particle optics (18 atoms, 40 k-points, 122 bands, k·p interpolation between the k-points): 16 s on 16 vCPUs (AMD EPYC).", "r²SCAN+rVV10 single point with independent-particle optics (18 atoms, 40 k-points, 1 k-point for the optics, 40 empty bands): 13 s on 16 vCPUs (AMD EPYC).", "Together these used 13 vCPU-minutes."]}}